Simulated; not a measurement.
{"formula": "In2ZrF6", "space_group": "P-3m1", "property": "Bader charges", "method": {"name": "r²SCAN+rVV10, with Bader's analysis of the density", "program": "our DFT code", "known_error": "In our tests on over 100 crystals, our DFT code's and VASP's mean charges of an element differed by 0.01 e in the median, and by about 0.3 e at most, in perchlorates, where our DFT code's match a calculation with all the electrons."}, "notes": ["A Bader charge is not an oxidation state: in a salt it's usually smaller, and in an alloy it also counts how the atoms share the space.", "Our own script averages the atoms' charges, and gives any maximum of the density on a bond between two like atoms of a non-metal or metalloid to those atoms.", "The remaining notes are on the crystal's structure and ground state.", "The gap of a halide in r²SCAN+rVV10 is typically 25 to 35% too narrow, by our tests."], "caution": "The crystal's structure or ground state is in some doubt; see the notes after the results.", "structure": {"cell": {"a": 5.74, "c": 6.372}, "sites": [["In", "2d", "1/3", "2/3", 0.4295], ["Zr", "1a", 0, 0, 0], ["F", "6i", 0.1642, 0.8358, 0.1847]], "relaxed_in": "r²SCAN+rVV10", "starting_structure": "a calculated one from the Alexandria database"}, "values": {"mean_charges_e": {"In": 0.87, "Zr": 2.89, "F": -0.77}, "mean_basin_volumes_Å3": {"In": 30.0, "Zr": 9.9, "F": 17.1}}, "ground_state": {"method": "r²SCAN+rVV10", "program": "our DFT code", "energy_above_hull_meV_per_atom": 69, "magnetic_order": "none"}, "notes_on_the_results": {"notes": ["The basins leave out 5% of the cell, where the density is under 0.001 electrons per bohr³.", "The remaining notes are on the crystal's structure and ground state.", "The crystal's relaxation moved far from the starting structure."]}, "run_times": {"this_property": ["Our DFT code, r²SCAN+rVV10 single point with Bader charges (9 atoms, 288 k-points): 10 s on 4 vCPUs (AMD EPYC)."]}}